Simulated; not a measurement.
{"formula": "NaLiCdTe2", "space_group": "P3m1", "property": "refractive index and optical absorption", "method": {"name": "r²SCAN+rVV10 by independent particles, moved to HSE06's gap, without excitons, local fields, phonons or spin–orbit coupling", "program": "dft", "known_error": "In our tests on 54 crystals with direct gaps over 1.2 eV, it missed the refractive index measured below the gap by 3% on average, while Abbe numbers were about a quarter too high, and absorption near the edge was often only half the measured."}, "notes": ["If p, d or f levels of Te form a band edge, spin–orbit coupling mixes them, which can shrink the spread between polarisations.", "The onsets share the error of HSE06's gap. In our tests on 150 semiconductors to which it gave 1 to 4 eV, HSE06 missed the measured gap by 0.3 eV on average, and was up to about 1 eV too narrow in ionic ones.", "The remaining notes are on the crystal's structure and ground state.", "The gap in r²SCAN+rVV10 is typically 20 to 30% too narrow, by our tests.", "With spin–orbit coupling a gap in r²SCAN+rVV10 is usually too narrow, so it needn't be nearer the real one than the gap without."], "caution": "Some of these results are doubtful; see the notes after them.", "values": {"refractive_index_at_long_wavelengths": 2.47, "electronic_permittivity": 6.09, "refractive_index_at_589_nm": 2.74, "refractive_index_at_589_nm_by_polarisation": {"across c": 2.73, "along c": 2.78}, "birefringence_at_long_wavelengths": 0.041, "birefringence_at_589_nm": 0.056, "abbe_number": null, "onset_of_direct_absorption_at_1_per_μm_eV": 1.94, "onset_above_band_gap_eV": 0.09, "onset_of_direct_absorption_at_10_per_μm_eV": 3.15, "direct_absorption_at_589_nm_per_μm": 2.1, "efficiency_of_an_ideal_solar_cell_0.5_μm_thick_by_direct_absorption_percent": 22.4}, "structure": {"cell": {"a": 4.604, "c": 7.642}, "sites": [["Na", "1a", 0, 0, 0], ["Li", "1b", "1/3", "2/3", 0.3257], ["Cd", "1c", "2/3", "1/3", 0.586], ["Te", "1b", "1/3", "2/3", 0.7292], ["Te", "1c", "2/3", "1/3", 0.2213]], "relaxed_in": "r²SCAN+rVV10", "starting_structure": "a calculated one, made by putting other elements into a structure from the Materials Project or the Crystallography Open Database and relaxing it with the learned potential PET-OMat"}, "ground_state": {"method": "r²SCAN+rVV10", "program": "dft", "energy_above_hull_meV_per_atom": 0, "magnetic_order": "none"}, "notes_on_the_results": {"notes": ["Every transition is moved up by 0.34 eV, which makes the least direct gap 1.86 eV, as in HSE06. That is also its band gap.", "The transition across r²SCAN+rVV10's least direct gap, at Γ, is allowed: its Kane energy 2|p|²/m is 3.64 eV, as a mean over polarisations (5.5 across c and 0.00 along c). That is summed over the 2 transitions within about 0.03 eV of the lowest. Another strong transition lies only 0.09 eV higher, and isn't counted.", "Some polarisation reaches 1 per μm at 1.91 eV, and at 1.99 eV all of them do, a spread of 0.08 eV. By axis, it is first reached at 1.91 eV across c and 1.99 eV along c.", "Up to 9 eV, the mean ε₂, smoothed by 0.1 eV, has peaks of 10 at 4.6 eV and 13 at 6.0 eV.", "Light of 589 nm lies above the direct gap, so the index there is the real part of a complex one, which we haven't tested and which can change fast with the wavelength. The mean index rises by 0.1183 from 656 to 486 nm, for an Abbe number of 14.7, which doesn't count, since the crystal absorbs at or near those wavelengths.", "Sunlight (AM1.5G) offers 18.0 mA/cm² above the band gap of 1.86 eV, of which a film 500 nm thick on a mirror, with no reflection at its front, absorbs 15.7. With only the radiative loss of a perfect absorber with that gap, a film's efficiency would be 22.4%.", "Spin–orbit coupling, which is left out, narrows the least direct gap by 0.29 eV, and may move the onsets by as much. The absorption at 589 nm could then be much stronger."]}, "run_times": {"this_property": ["HSE06 single point with band energies (5 atoms, 75 k-points, bands at 1 k-point): 11 s on 16 vCPUs (AMD EPYC).", "r²SCAN+rVV10 single point with independent-particle optics (5 atoms, 144 k-points, 58 bands, k·p interpolation between the k-points): 29 s on 4 vCPUs (Intel Xeon).", "r²SCAN+rVV10 single point with independent-particle optics (5 atoms, 144 k-points, 1 k-point for the optics, 10 empty bands): 15 s on 4 vCPUs (Intel Xeon).", "Together these used 5.9 vCPU-minutes."]}}